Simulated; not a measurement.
{"formula": "C10H16F6N10O2Si", "space_group": "P-1", "property": "refractive index and optical absorption", "method": {"name": "r²SCAN+rVV10 by independent particles, moved to HSE06's gap, without excitons, local fields, phonons or spin–orbit coupling", "program": "dft", "known_error": "In our tests on three crystals of molecules or rare-gas atoms the refractive index was 6 to 9% too high, partly because their relaxed cells are denser than the measured ones."}, "notes": ["Local fields, which are strong in a molecule or a molecular ion, would lower the index most along its bonds, and can halve the birefringence, though they hardly changed a carbonate's.", "The onsets rest on HSE06's gap, which is too narrow in such crystals, and leave out excitons, which lower a real edge and so take back much of that error, or reverse it. In our two tests, that gap lay 0.3 and 0.4 eV above the measured edge of absorption.", "Coordinates of k are in the reciprocal axes of the conventional cell.", "The remaining notes are on the crystal's structure and ground state.", "In a crystal of molecules, the gap in r²SCAN+rVV10 was typically 35 to 45% narrower than by G₀W₀ in our tests."], "structure": {"cell": {"a": 5.604, "b": 7.587, "c": 9.96, "alpha": 81.25, "beta": 85.33, "gamma": 73.05}, "sites": [["Si", "1a", 0, 0, 0], ["C", "2i", 0.1831, 0.6906, 0.7436], ["C", "2i", 0.3221, 0.7978, 0.5425], ["C", "2i", 0.3911, 0.45, 0.3223], ["C", "2i", 0.4404, 0.1647, 0.6382], ["C", "2i", 0.4393, 0.3253, 0.4433], ["O", "2i", 0.3669, 0.342, 0.9969], ["N", "2i", 0.128, 0.8099, 0.6334], ["N", "2i", 0.178, 0.5754, 0.2927], ["N", "2i", 0.2925, 0.3004, 0.5578], ["N", "2i", 0.3264, 0.8996, 0.4183], ["N", "2i", 0.4083, 0.5666, 0.7675], ["H", "2i", 0.0293, 0.5958, 0.3619], ["H", "2i", 0.0426, 0.6883, 0.8243], ["H", "2i", 0.1552, 0.6568, 0.2006], ["H", "2i", 0.176, 1.0038, 0.3772], ["H", "2i", 0.2292, 0.2935, 0.9832], ["H", "2i", 0.3881, 0.1068, 0.7386], ["H", "2i", 0.4206, 0.4754, 0.8599], ["H", "2i", 0.5018, 0.2321, 0.0276], ["F", "2i", 0.0378, 0.7654, 0.0401], ["F", "2i", 0.1708, 0.9931, 0.1323], ["F", "2i", 0.2639, 0.9548, 0.8995]], "relaxed_in": "r²SCAN+rVV10", "starting_structure": "a measured one from the Crystallography Open Database"}, "values": {"refractive_index_at_long_wavelengths": 1.7, "electronic_permittivity": 2.9, "refractive_index_at_589_nm": 1.75, "refractive_index_at_589_nm_by_polarisation": {"at 32° from b": 1.45, "at 41° from a": 1.81, "at 54° from c": 1.94}, "birefringence_at_long_wavelengths": 0.428, "birefringence_at_589_nm": 0.485, "abbe_number": 22, "onset_of_direct_absorption_at_1_per_μm_eV": 4.6, "onset_above_band_gap_eV": 0.06, "onset_of_direct_absorption_at_10_per_μm_eV": 4.6, "direct_absorption_at_589_nm_per_μm": 0, "efficiency_of_an_ideal_solar_cell_0.5_μm_thick_by_direct_absorption_percent": 0.0}, "ground_state": {"method": "r²SCAN+rVV10", "program": "dft", "energy_above_hull_meV_per_atom": 103, "magnetic_order": "none"}, "notes_on_the_results": {"notes": ["Every transition is moved up by 0.79 eV, which makes the least direct gap 4.60 eV, as in HSE06. The band gap in HSE06 is 4.53 eV, and without phonons nothing is absorbed between the two.", "The transition across r²SCAN+rVV10's least direct gap, at a point near k = (0.11, 0.04, −0.13), is allowed: its Kane energy 2|p|²/m is 1.43 eV, as a mean over polarisations.", "Some polarisation reaches 1 per μm at 4.60 eV, and at 4.75 eV all of them do, a spread of 0.15 eV. The first polarisation lies at 54° from a and the last at 33° from b, 89° apart.", "Up to 12 eV, the mean ε₂, smoothed by 0.1 eV, has peaks of 5.0 at 5.0 eV, 3.6 at 6.7 eV and 1.4 at 8.2 eV.", "The remaining notes are on the crystal's structure and ground state.", "Its volume ends 6% smaller than in the measured structure from which it began. The calculation leaves out thermal and zero-point expansion."]}, "run_times": {"this_property": ["HSE06 single point with band energies (45 atoms, 18 k-points, bands at 8 k-points): 25 s on 16 vCPUs (AMD EPYC).", "r²SCAN+rVV10 single point with independent-particle optics (45 atoms, 60 k-points, 184 bands, k·p interpolation between the k-points): 40 s on 16 vCPUs (AMD EPYC).", "r²SCAN+rVV10 single point with independent-particle optics (45 atoms, 60 k-points, 1 k-point for the optics, 66 empty bands): 21 s on 16 vCPUs (AMD EPYC).", "Together these used 23 vCPU-minutes."]}}